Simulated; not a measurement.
{"formula": "Rb3Ce3NpS8", "space_group": "R-3m", "property": "magnetic ground state among collinear orders", "method": {"name": "r²SCAN+rVV10", "program": "dft", "known_error": "On compounds of Ce, Yb and the actinides in our tests, it told rightly whether a magnet has a net moment or is an antiferromagnet in 29 of 41, and gave moments to 30 of 43 that have no magnetic order. Its competing phases and elements may have used any of our builds. Put on one zero, their energies agreed within 0.13 meV per atom in nine of ten, but about one magnetic run in fifty ended in another state."}, "notes": ["The moments are spins alone, and a site's is that within a sphere whose radius is about 0.4 of its atom's shortest bond.", "A label such as S2 counts that element's sites, in the structure's order.", "The values with spin–orbit coupling rest on a further run, with no atom moved and the spins started along c. All the others leave it out. A small change in Ce's spin doesn't show that the coupling matters little.", "r²SCAN leaves the 4f electron of trivalent Ce at the Fermi level, which can make an insulator a metal. A partly filled 4f shell has several states in r²SCAN, and a calculation can end in one that is up to 0.1 eV per atom above the lowest.", "A partly filled 5f shell has several states in r²SCAN, and a calculation can end in one that is up to 0.1 eV per atom above the lowest, with another gap and another ranking of the magnetic orders.", "The moments on neptunium are the spins alone, without the orbital moment, which opposes the spin and is usually as large or larger. The real moments on neptunium, and their order, may be quite different, or they may vanish.", "r²SCAN puts the filled 5f levels of neptunium too high and the empty ones too low, so the real gap may be much wider than r²SCAN's.", "The moment on Ce is the spin alone, without the orbital moment, which opposes the spin and is usually larger."], "caution": "Some of these results are doubtful; see the notes after them.", "values": {"magnetic_order": "ferromagnetic", "kind_of_order_is_decided_in_this_method": false, "net_moment_μB_per_formula_unit": 6.0, "magnetisation_T": 0.15, "site_moments_μB": {"Ce": 0.96, "Np": 3.01, "S2": -0.04}, "with_spin_orbit": {"sizes_of_spin_moments_μB": {"Ce": 0.95, "Np": 2.86}, "net_spin_moment_μB_per_formula_unit": 5.84}, "without_it_on_the_same_k_points": {"sizes_of_spin_moments_μB": {"Ce": 0.96, "Np": 3.01}, "net_spin_moment_μB_per_formula_unit": 6.0}, "list_of_orders_from_another_structure_or_filling": [{"order": "spins opposed in 2/3 of the Ce–Ce pairs at 4.16 Å, 2/3 at 8.04 Å and 1/3 of the Ce–Np pairs at 4.16 Å", "energy_meV_per_magnetic_atom": -1.6}, {"order": "spins opposed in none of the Ce–Ce pairs at 4.16 Å, all at 8.04 Å and none of the Ce–Np pairs at 4.16 Å", "energy_meV_per_magnetic_atom": -0.1}, {"order": "parallel spins", "energy_meV_per_magnetic_atom": 0}, {"order": "Ce opposed to Np (spins opposed in none of the Ce–Ce pairs at 4.16 Å, none at 8.04 Å and all of the Ce–Np pairs at 4.16 Å)", "energy_meV_per_magnetic_atom": 23}]}, "structure": {"cell": {"a": 8.361, "c": 23.046}, "sites": [["Rb", "9d", 0.5, 0, 0.5], ["Ce", "9e", 0.5, 0, 0], ["Np", "3a", 0, 0, 0], ["S", "6c", 0, 0, 0.2674], ["S", "18h", 0.1593, 0.8407, 0.0632]], "relaxed_in": "r²SCAN+rVV10", "starting_structure": "a calculated one from the Alexandria database"}, "ground_state": {"method": "r²SCAN+rVV10", "program": "dft", "energy_above_hull_meV_per_atom": 18}, "notes_on_the_results": {"notes": ["A run with spin–orbit coupling can settle in several states, so it was started both afresh and from the saved density of a run without the coupling. The start from the density gives the values with the coupling, since it ended 29 meV per Ce or Np atom below the fresh start, which had a gap of 0.07 eV. These starts can't rule out a still lower state. Each run that read the density was on the DFT code, and its time includes a repeat of the run that saved it.", "Opposed spins lay about as low or lower in the rougher runs, and that order may not have been relaxed in the structure by which parallel spins then gained, so the kind of order isn't decided.", "By their coarse meshes of k-points, the list's energies can be several meV off.", "The runs in the list of orders had another structure, spin state or filling of the orbitals than the ground state, so their energies don't measure the coupling of its spins.", "This is the lowest state found from 12 collinear starts. The list's distances and energies, per Ce or Np atom, are from rougher runs with fewer k-points, on the structure to which parallel spins first relaxed. With the two compared states relaxed and with the full k-points, the best other state lies 3.0 meV per Ce or Np atom higher. The list leaves out further states, from +1.3 up.", "Parallel spins gain 22 meV per Ce or Np atom in another structure, to which an opposed order led. Much of that gain may come from another filling of the f orbitals, and not from the atoms' moves.", "Another order, which lay 1.3 meV per Ce or Np atom above parallel spins in the rougher runs, has no final run on this state's structure. So their lead may be smaller."]}}